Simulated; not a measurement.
{"formula": "CrV2(PO4)3", "space_group": "C2/c", "property": "electric field gradients and quadrupole couplings", "method": {"name": "r²SCAN+U (U = 1 eV on Cr and 1 eV on V)", "program": "dft", "known_error": "In our tests on 74 crystals, none a known magnet or with a U, 83 quadrupole couplings lay typically 10% from the measured ones, but small ones can be far off, and in four salts with nearly degenerate d orbitals Fe's Mössbauer splittings were mostly 1.6 to 3 times too large."}, "notes": ["The gradients are for atoms at rest. Vzz is the tensor's principal value of largest size. A coupling is the size of eQVzz/h, for the isotope's tabulated quadrupole moment Q (Stone, IAEA, INDC(NDS)-0833, 2021). A site's number counts its element's sites in the structure's order.", "The gradients are those of the magnetic state, whose order, uneven filling of the orbitals or slight distortion can give a site a gradient or an asymmetry that the structure's symmetry forbids. Where it makes a site's atoms differ, the largest is given. An NQR line leaves out the hyperfine field of that order, which would split it.", "The remaining notes are on the crystal's structure and ground state.", "The crystal's structure is within 0.1 Å of space group R-3c.", "In our tests on oxides, the gap in r²SCAN with a U missed measured ones by 0.5 eV on average, and was about as often too wide as too narrow.", "r²SCAN+U can choose the wrong magnetic order, or give one to a crystal that really has none.", "With a U, an order of the d orbitals can distort a crystal far more than it really does."], "caution": "Some of these results are doubtful; see the notes after them.", "structure": {"cell": {"a": 14.31, "b": 8.533, "c": 8.261, "beta": 122.99}, "sites": [["Cr", "4c", 0.25, 0.25, 0], ["V", "8f", 0.1099, 0.2498, 0.1442], ["P", "4e", 0, 0.5457, 0.25], ["P", "8f", 0.1469, 0.1023, 0.5466], ["O", "8f", 0.034, 0.142, 0.5046], ["O", "8f", 0.0566, 0.448, 0.1757], ["O", "8f", 0.0947, 0.344, 0.9039], ["O", "8f", 0.1653, 0.1605, 0.3934], ["O", "8f", 0.1733, 0.0781, 0.0611], ["O", "8f", 0.2317, 0.1698, 0.7527]], "relaxed_in": "r²SCAN+U (U = 1 eV on Cr and 1 eV on V)", "starting_structure": "a calculated one from the Materials Project"}, "values": {"sites": {"Cr": {"Vzz_1e21_V_per_m2": -1.72, "asymmetry": 0.62, "isotope": "53Cr", "quadrupole_coupling_size_MHz": 6.25, "highest_NQR_line_MHz": 3.32}, "V": {"Vzz_1e21_V_per_m2": 6.99, "asymmetry": 0.97, "isotope": "51V", "quadrupole_coupling_size_MHz": 8.79, "highest_NQR_line_MHz": 1.69}, "P1": {"Vzz_1e21_V_per_m2": 2.65, "asymmetry": 0.53}, "P2": {"Vzz_1e21_V_per_m2": 2.83, "asymmetry": 0.67}, "O1": {"Vzz_1e21_V_per_m2": 10.1, "asymmetry": 0.16, "isotope": "17O", "quadrupole_coupling_size_MHz": 6.25, "highest_NQR_line_MHz": 1.86}, "O2": {"Vzz_1e21_V_per_m2": 10.0, "asymmetry": 0.16, "isotope": "17O", "quadrupole_coupling_size_MHz": 6.2, "highest_NQR_line_MHz": 1.85}, "O3": {"Vzz_1e21_V_per_m2": 10.7, "asymmetry": 0.68, "isotope": "17O", "quadrupole_coupling_size_MHz": 6.59, "highest_NQR_line_MHz": 1.84}, "O4": {"Vzz_1e21_V_per_m2": 9.79, "asymmetry": 0.13, "isotope": "17O", "quadrupole_coupling_size_MHz": 6.06, "highest_NQR_line_MHz": 1.81}, "O5": {"Vzz_1e21_V_per_m2": 10.5, "asymmetry": 0.69, "isotope": "17O", "quadrupole_coupling_size_MHz": 6.5, "highest_NQR_line_MHz": 1.81}, "O6": {"Vzz_1e21_V_per_m2": 10.7, "asymmetry": 0.72, "isotope": "17O", "quadrupole_coupling_size_MHz": 6.63, "highest_NQR_line_MHz": 1.84}}}, "ground_state": {"method": "r²SCAN+U", "program": "dft", "energy_above_hull_meV_per_atom": 60, "magnetic_order": "antiferromagnetic"}, "notes_on_the_results": {"notes": ["By Löwdin's projections, V's d orbitals hold 3.18 electrons, and dxy + dx²−y² − (dxz + dyz)/2 − dz² is +0.47, with z along the axis of Vzz. These counts move charge from anions to cations, so they compare only between sites with like neighbours, and to about 0.03 electron. A positive imbalance makes Vzz more positive, but uneven p orbitals, which aren't counted, often outweigh it.", "Where the asymmetry is near 1, Vzz's sign and axis say little.", "The remaining notes are on the crystal's structure and ground state.", "The crystal's relaxation began in space group R-3c with 36 atoms in the primitive cell, and didn't keep that symmetry.", "The electrons with a U may settle in several states, and this is the lowest that a search found in this cell."]}, "run_times": {"this_property": ["r²SCAN+U single point with electric field gradients (36 atoms, 105 k-points, spin-polarised): 75 s on 16 vCPUs (AMD EPYC).", "r²SCAN+U single point (36 atoms, 105 k-points, spin-polarised): 2.6 min on 16 vCPUs (Intel Xeon).", "Together these used 61 vCPU-minutes."]}}